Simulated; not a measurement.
{"formula": "HfO2", "space_group": "P2_1/c", "property": "doping limits", "method": {"name": "r²SCAN supercells of the charged native defects, at one k-point, corrected for their size, and set against HSE06's band edges, with the energies of some that come near setting a limit from a larger supercell of 144 atoms", "program": "VASP 6.6.1, with our DFT code for the band edges and the permittivity, and pydefect 0.10.1 for the correction", "known_error": "Where two crystals' limits differed by 0.75 eV or more, the one with the lower value had reached the higher measured carrier density in 26 of 26 p-type pairs, mostly against three oxides, and 36 of 47 n-type ones, and in wide gaps the limits can be too hopeful by 0.7 eV or more."}, "notes": ["The limits are from vacancies of Hf and O; interstitial Hf and O; the antisites O on Hf and Hf on O. Net charges are in brackets, with any spin. With its electrons paired, each is taken at its usual charges, or, if it has none, at growing charges of both signs, up to one that is too great for it, and beyond 4 only as far as its ions' full charges lead. Unpaired electrons are tried where one of those states has a level for them. A listed state needn't be the defect's stable one anywhere in the gap, and at a high charge may include carriers that the host traps beside it. The supercell has 72 atoms, and its images lie 9.5 Å apart. There, at one mean-value k-point, away from Γ, VASP relaxed 54 defect structures with PBEsol, and then, with r²SCAN, each defect's best at each charge that it held. A relaxation stops, often at its first step in the second functional, once it is predicted to gain under 4 meV more in the first or 8 meV in the second, and that gain is counted. One that runs out of steps may have up to 50 meV left. The size correction (after Kumagai and Oba) uses a static permittivity of 15 to 20 by axis.", "A limit is the Fermi level at which the first of these native defects costs nothing, and says nothing of whether a dopant dissolves or is shallow.", "The remaining notes are on the crystal's structure and ground state.", "The gap in r²SCAN is typically 20 to 30% too narrow, by our tests."], "structure": {"cell": {"a": 5.115, "b": 5.181, "c": 5.296, "beta": 99.48}, "sites": [["Hf", "4e", 0.2238, 0.0419, 0.2918], ["O", "4e", 0.0519, 0.7424, 0.5216], ["O", "4e", 0.4302, 0.1667, 0.6556]], "relaxed_in": "r²SCAN", "starting_structure": "a measured one from the Crystallography Open Database"}, "values": {"host_band_gap_eV": 5.69, "p_type_limit_above_valence_band_eV": 0.92, "n_type_limit_below_conduction_band_eV": -0.11, "growth_for_these_limits": "the best for each doping"}, "ground_state": {"method": "r²SCAN", "program": "our DFT code", "energy_above_hull_meV_per_atom": 0, "magnetic_order": "none"}, "notes_on_the_results": {"notes": ["Aligned by the mean electrostatic potential, HSE06's valence-band top lies 0.69 eV below r²SCAN's, and its conduction-band bottom 0.45 eV above r²SCAN's, whose gap is 4.55 eV with the supercell's settings. These values leave out spin–orbit coupling, which hardly changes the ground state's gap. HSE06 can make a gap this wide too narrow, and both limits too hopeful. In our tests the limits were up to 0.7 eV too hopeful in main-group oxides and nitrides, and the gaps fell shortest in salts, while those of titanates and a tantalate were about right. The chemical potentials are bounded by the crystal's competing phases, calculated in our DFT code with r²SCAN at 0 K, and by O₂ at 1000 K and 1 bar, with free energies from CODATA and the NIST-JANAF tables. Any lower form of its own formula is ignored.", "With r²SCAN, VASP also relaxed the defects that come within 0.2 eV of setting a limit in a larger supercell, of 144 atoms whose images lie 12.4 Å apart, and corrected them likewise. That changed their energies by +0.01 eV for the O vacancy (2+), +0.06 eV for the Hf vacancy (4−) and +0.23 eV for O on Hf (6−). The results include those changes, while the structures and the other defects' energies are the first cell's. The first cell alone gave a p-type limit of 0.93 eV and an n-type limit of −0.09 eV. In our tests, doubling the cell once more moved such defects' pinning levels by 0.03 eV on average, either way, and by 0.16 at most.", "p-type limit: 0.92 eV, counted from the valence-band top into the gap. With the Fermi level there, the O vacancy (2+) costs nothing. This is in the growth that favours p-type doping most, with chemical potentials, counted from the elements at 0 K, of −9.21 eV for Hf and −1.10 eV for O, in equilibrium with O₂ gas at 1000 K and 1 bar.", "In that growth, with the Fermi level at the valence-band top, the formation energies, in the order in which the donors would pin it, are −1.84 eV for the O vacancy (2+), −1.98 eV for Hf on O (6+), −1.06 eV for interstitial Hf (4+), 1.10 eV for Hf on O (5+, spin 1/2), 2.06 eV for interstitial Hf (3+, spin 1/2), 3.89 eV for Hf on O (4+), 1.69 eV for the O vacancy (+, spin 1/2), 6.92 eV for Hf on O (3+, spin 1/2), 10.70 eV for Hf on O (2+) and 14.93 eV for Hf on O (+, spin 1/2). Around the O vacancy (2+), its 3 nearest Hf (at first 2.04 to 2.14 Å away) move about 0.25 Å outwards.", "n-type limit: −0.11 eV, counted from the conduction-band bottom into the gap, and so inside the band. Only with the Fermi level there would the Hf vacancy (4−) cost nothing. In a gap this wide, the error in that edge leaves it open whether n-type doping is hindered. This is in the growth that favours n-type doping most, with chemical potentials, counted from the elements at 0 K, of −0.06 eV for Hf and −5.67 eV for O, in equilibrium with solid Hf₆O (structure by analogy). The limit depends on how stable solid Hf₆O really is, for which only a predicted structure was used.", "In that growth, with the Fermi level at the conduction-band bottom, the formation energies, in the order in which the acceptors would pin it, are 0.43 eV for the Hf vacancy (4−), 1.80 eV for O on Hf (6−), 0.88 eV for interstitial O (2−), 4.75 eV for O on Hf (5−, spin 1/2), 4.23 eV for the Hf vacancy (3−, spin 1/2), 5.85 eV for Hf on O (4−), 7.44 eV for O on Hf (4−), 5.18 eV for Hf on O (2−), 10.28 eV for O on Hf (3−, spin 1/2), 4.43 eV for interstitial O (−, spin 1/2), 5.78 eV for Hf on O (−, spin 1/2), 13.40 eV for O on Hf (2−) and 17.44 eV for O on Hf (−, spin 1/2). Where a defect costs more at a greater charge, by these energies it never takes that charge with the Fermi level in the gap. Around the Hf vacancy (4−), its 7 nearest O (at first 2.04 to 2.25 Å away) move about 0.2 Å outwards.", "O on Hf (2+) and O on Hf (+) are left out, since each doesn't hold that charge here, and takes electrons from the valence band or from distant atoms. Hf on O (3−) is left out, since it doesn't hold that charge here, and gives electrons to the conduction band or to distant atoms. Whether a defect holds a charge was tested only in PBEsol or r²SCAN, so a state that is left out might be held with the Fermi level between r²SCAN's band edge and HSE06's. The n-type limit lies beyond r²SCAN's own band edge, so such a state could pin the Fermi level sooner."]}, "run_times": {"this_property": ["Our DFT code, r²SCAN single point (12 atoms, 72 k-points): 15 s on 4 vCPUs (Intel Xeon).", "Our DFT code, HSE06 single point with band energies (12 atoms, 40 k-points, bands at 5 k-points): 63 s on 16 vCPUs (Intel Xeon).", "Our DFT code, r²SCAN single point with band energies (12 atoms, 126 k-points, bands at 4 k-points): 15 s on 4 vCPUs (Intel Xeon).", "Our DFT code, r²SCAN DFPT Γ-point phonons, permittivity and Born charges with their ground state (12 atoms, 72 k-points, further k-points of its own for the field's response): 29 s on 16 vCPUs (Intel Xeon).", "pydefect, finite-size charge corrections, 80 runs: 2 to 5 s each on 4 vCPUs, summing to 3.3 min.", "Its runs, timed or not, include those on the perfect crystal, and any on an element, but not those behind its hull of competing phases."]}}